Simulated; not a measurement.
{"material": "amorphous SiO₂/largely crystalline HfO₂ with an oxide layer of 50% Ca and 50% Sc", "family": "dipole layers between amorphous silica and largely crystalline hafnia", "design": {"dopant": "Sc", "codopant": "Ca", "share": 50}, "added_cations_1e14_per_cm2": {"Ca": 3.63, "Sc": 3.63}, "method": "Learned potentials made this structure. NEP89 quenched the two films, and PET-MAD relaxed them, and then, with every mass set to 25 u, melted the middle of the stack at 5000 K, held it at 3200 K for 4.5 ps, cooled it to 1400 K in 9 ps and then to 100 K, and relaxed it. r²SCAN at 500 eV (PAW, Γ point, dipole correction) then relaxed it for up to 12 steps, towards 0.12 eV/Å. Atoms tagged 0 stayed where the potentials put them, and those tagged 2 moved as one body. The undoped stacks' and crystalline oxides' values were calculated beforehand in the DFT code, with the same PAW files. A threshold shift is the vacuum step of a blank, which is the same stack with a layer of HfO₂, less this stack's.", "check_against_measurements": "This method missed its check: for six elements, differences between mean shifts were 0.32 V off, where 0.25 was allowed and predicting no change gives 0.44. That supports a large change's direction, and not its size. The other quantities are unchecked. No measured shift was compared for Ca. Measured with Sc alone, in other stacks: −0.05 V for a whole film of its oxide, with fixed charge taken out (Adachi et al., ECS Transactions 11(4), 157, 2007).", "limits": "There is no silicon channel, gate metal or fixed charge, and the layer was put at the interface by hand. The potentials have no explicit long-range electrostatics. PET-MAD's energies favour large dipoles more than r²SCAN's do, so it probably exaggerates differences between layers. The slab's free faces can set its gap. The melt's height is fixed by an assumed volume for each oxide, which the added thickness mostly repeats.", "note": "This is one small glass. Its step scatters from glass to glass by 0.6 to 1.2 V, depending on the layer, so only the mean of many is a prediction. A state's shares are as the DFT code divides it among the atoms, and another division would give other shares.", "zero_of_the_shifts": "The blank only adds HfO₂ to HfO₂, which should shift nothing, yet its vacuum step lies 0.26 ± 0.05 V from that of the stack with no layer, for an unknown cause. So the zero of these shifts is unsure by about that much, and those from the blank were mostly more negative than the measured ones.", "threshold_shift_of_all_cells_V": {"mean": -0.496, "standard_error": 0.076, "cells": 128, "mean_from_the_stack_with_no_layer": -0.231}, "r2SCAN": {"vacuum_step_hafnia_less_silica_eV": -0.593, "slab_gap_eV": 3.39, "highest_filled_state_shares": {"O": 0.94, "Si": 0.01, "Hf": 0.03, "Sc": 0.02, "Ca": 0.0}, "lowest_empty_state_shares": {"O": 0.35, "Si": 0.04, "Hf": 0.01, "Sc": 0.57, "Ca": 0.02}, "threshold_shift_V": -1.0, "largest_force_left_eV_per_angstrom": 3.048, "dopants": {"Ca": {"effective_coordination_number": 4.22, "oxygen_bond_angstrom": 2.309, "share_of_its_oxygens_on_Si": 0.56, "share_of_its_oxygens_on_Hf": 0.5}, "Sc": {"effective_coordination_number": 4.78, "oxygen_bond_angstrom": 2.091, "share_of_its_oxygens_on_Si": 0.53, "share_of_its_oxygens_on_Hf": 0.53}}, "Si_O_Si_bridges": 40, "oxygens_on_one_Si": 16, "O_O_bonds": 0}, "structure_from_the_learned_potentials": {"cell_angstrom": [10.5, 10.5, 28.0], "elements": "O O O Si O Si O Si O O O Si Si O Si O Si O O Si O O O Si Si O O O Si Si O Si O Si O Si O Si O Si O O Si O Si O O O O Si O O O O O O O O O O Si O Si O Si O O O O O Si O O O O O Hf O Hf Hf Hf Hf O O O O Hf O O Hf O O Hf O O Hf O O Hf O O O Hf O O O O Hf O Hf Hf O O O Hf O Hf O Hf O Hf O O Hf O O O O O O O O O O Hf Hf O Hf O Hf O O Hf O O O Sc Sc O O O Sc Ca Sc Ca O O O Ca O O Ca", "tags": "000101100101110000010110110111000110101010011011010010101100001101010001111121112211212122222212221121112121221222111212111222212112112122122112111111111111111111", "positions_angstrom": [[5.747, 2.725, 7.364], [1.735, 3.892, 5.395], [0.318, 4.396, 7.541], [6.445, 2.866, 8.84], [6.294, 5.914, 7.224], [4.92, 3.165, 11.518], [1.43, 4.065, 10.034], [0.259, 4.372, 5.914], [9.318, 0.576, 5.133], [7.384, 5.016, 11.391], [5.131, 6.697, 5.128], [0.402, 8.126, 14.642], [0.438, 4.993, 9.077], [0.873, 1.94, 11.576], [8.843, 1.992, 5.793], [10.344, 5.91, 5.511], [7.461, 5.685, 8.326], [9.013, 8.357, 5.773], [1.593, 8.544, 7.497], [6.508, 7.843, 10.428], [6.5, 4.325, 5.173], [5.549, 8.94, 9.64], [9.635, 5.077, 12.729], [5.953, 2.95, 5.774], [1.466, 7.998, 9.037], [5.528, 6.933, 11.36], [3.918, 0.04, 8.36], [9.616, 5.228, 9.97], [8.947, 4.606, 11.403], [4.197, 8.954, 8.732], [9.634, 3.344, 5.304], [9.035, 6.769, 5.975], [1.346, 0.962, 8.166], [1.756, 3.298, 11.569], [5.612, 1.93, 12.179], [6.416, 5.857, 5.594], [0.325, 8.543, 9.973], [2.049, 9.017, 6.015], [8.984, 2.989, 11.192], [10.226, 0.905, 8.196], [7.133, 6.77, 9.432], [4.352, 7.884, 7.466], [3.193, 3.701, 6.123], [1.432, 6.32, 8.941], [6.229, 5.734, 12.283], [0.735, 9.336, 5.157], [2.99, 8.297, 9.62], [5.021, 4.61, 12.3], [9.304, 1.963, 7.362], [9.825, 1.623, 11.202], [8.743, 6.346, 7.548], [9.842, 10.011, 7.47], [1.658, 4.146, 12.878], [4.4, 3.028, 5.21], [7.641, 8.687, 11.182], [3.531, 5.275, 6.604], [5.312, 3.547, 9.891], [3.317, 3.009, 11.191], [7.236, 1.981, 5.458], [2.794, 10.474, 6.122], [9.833, 9.723, 5.87], [7.792, 6.409, 5.02], [0.508, 1.77, 15.9], [9.08, 0.472, 12.05], [3.943, 6.858, 6.23], [9.821, 0.937, 9.728], [7.516, 4.09, 8.643], [0.502, 2.776, 17.353], [2.828, 7.73, 5.417], [3.059, 2.506, 7.245], [2.815, 0.906, 7.475], [6.964, 1.505, 9.375], [2.046, 0.164, 18.743], [3.819, 2.566, 17.275], [8.973, 4.984, 15.737], [7.515, 0.012, 16.996], [0.434, 5.509, 22.55], [2.041, 5.397, 19.267], [9.039, 3.949, 17.465], [0.328, 1.243, 18.858], [2.184, 8.174, 21.445], [7.432, 5.51, 22.55], [5.649, 0.087, 18.795], [0.103, 8.674, 13.14], [7.434, 6.762, 20.966], [9.133, 0.128, 18.995], [9.183, 8.173, 21.448], [7.258, 4.879, 18.159], [7.431, 4.038, 21.162], [5.68, 2.922, 21.452], [0.432, 9.288, 21.162], [9.181, 4.362, 22.977], [7.434, 0.258, 22.556], [7.431, 1.512, 20.974], [5.462, 2.732, 15.373], [0.433, 0.257, 22.556], [5.687, 9.61, 22.977], [2.183, 4.36, 22.98], [2.325, 4.055, 17.784], [4.18, 4.992, 17.902], [7.435, 9.291, 21.159], [5.686, 7.508, 19.313], [7.471, 6.719, 18.853], [7.423, 7.804, 17.102], [5.678, 1.554, 22.928], [5.909, 5.422, 15.942], [2.181, 6.802, 22.918], [0.61, 6.86, 18.849], [5.682, 6.805, 22.92], [3.931, 5.51, 22.548], [5.701, 3.855, 17.1], [3.929, 4.037, 21.16], [9.181, 9.609, 22.98], [9.184, 1.552, 22.928], [2.301, 9.033, 17.282], [9.514, 8.358, 15.51], [4.012, 1.381, 15.517], [2.18, 1.55, 22.931], [9.071, 9.208, 17.34], [5.68, 4.364, 22.974], [3.886, 1.238, 18.864], [3.793, 0.066, 17.042], [5.669, 2.63, 19.229], [2.18, 2.92, 21.455], [0.432, 6.761, 20.965], [3.933, 6.762, 20.965], [2.185, 9.608, 22.975], [1.883, 4.44, 15.897], [9.185, 6.803, 22.922], [0.409, 8.634, 17.842], [2.349, 8.112, 19.401], [0.432, 1.51, 20.973], [2.203, 2.622, 19.342], [5.468, 0.016, 15.175], [9.181, 2.922, 21.454], [3.77, 6.75, 18.797], [3.93, 1.511, 20.973], [5.685, 8.174, 21.446], [2.069, 6.846, 17.32], [3.935, 0.257, 22.555], [3.937, 9.29, 21.161], [9.155, 2.692, 19.265], [7.366, 1.272, 18.784], [0.433, 4.037, 21.163], [1.738, 8.824, 15.354], [4.182, 8.046, 17.187], [9.674, 9.045, 11.551], [0.26, 4.632, 14.363], [0.834, 6.561, 14.551], [6.788, 6.402, 13.595], [9.059, 7.923, 19.268], [7.528, 6.34, 15.419], [2.957, 6.33, 15.381], [5.65, 9.506, 16.982], [7.344, 1.435, 15.165], [10.436, 0.477, 16.743], [9.953, 2.548, 14.983], [9.725, 5.515, 18.432], [6.833, 0.411, 11.164], [7.481, 2.585, 17.15], [1.988, 1.516, 15.297], [3.531, 5.019, 9.594]]}, "structure_after_r2SCAN": {"cell_angstrom": [10.5, 10.5, 28.0], "elements": "O O O Si O Si O Si O O O Si Si O Si O Si O O Si O O O Si Si O O O Si Si O Si O Si O Si O Si O Si O O Si O Si O O O O Si O O O O O O O O O O Si O Si O Si O O O O O Si O O O O O Hf O Hf Hf Hf Hf O O O O Hf O O Hf O O Hf O O Hf O O Hf O O O Hf O O O O Hf O Hf Hf O O O Hf O Hf O Hf O Hf O O Hf O O O O O O O O O O Hf Hf O Hf O Hf O O Hf O O O Sc Sc O O O Sc Ca Sc Ca O O O Ca O O Ca", "tags": "000101100101110000010110110111000110101010011011010010101100001101010001111121112211212122222212221121112121221222111212111222212112112122122112111111111111111111", "positions_angstrom": [[5.747, 2.725, 7.364], [1.735, 3.892, 5.395], [0.318, 4.396, 7.541], [6.366, 2.921, 8.874], [6.294, 5.914, 7.224], [4.916, 3.229, 11.445], [1.676, 3.756, 9.587], [0.259, 4.372, 5.914], [9.318, 0.576, 5.133], [7.486, 4.99, 11.429], [5.131, 6.697, 5.128], [1.46, 8.22, 13.768], [0.655, 4.864, 9.04], [1.007, 1.94, 11.414], [8.843, 1.992, 5.793], [10.344, 5.91, 5.511], [7.461, 5.685, 8.326], [9.013, 8.357, 5.773], [1.593, 8.544, 7.497], [6.572, 7.911, 10.352], [6.5, 4.325, 5.173], [5.568, 8.974, 9.592], [9.758, 5.485, 12.72], [5.953, 2.95, 5.774], [1.473, 7.961, 8.986], [5.508, 7.011, 11.253], [3.918, 0.04, 8.36], [9.872, 5.066, 10.038], [9.089, 4.714, 11.468], [4.204, 8.953, 8.699], [9.634, 3.344, 5.304], [9.035, 6.769, 5.975], [1.346, 0.962, 8.166], [2.013, 3.14, 11.068], [5.786, 2.203, 12.316], [6.416, 5.857, 5.594], [0.229, 8.566, 9.723], [2.049, 9.017, 6.015], [9.097, 3.074, 11.559], [10.226, 0.905, 8.196], [7.231, 6.746, 9.486], [4.352, 7.884, 7.466], [3.193, 3.701, 6.123], [1.522, 6.296, 9.12], [6.292, 5.806, 12.168], [0.735, 9.336, 5.157], [2.994, 8.284, 9.657], [4.895, 4.822, 12.166], [9.304, 1.963, 7.362], [9.911, 1.717, 11.239], [8.743, 6.346, 7.548], [9.842, 10.011, 7.47], [1.963, 4.444, 11.91], [4.4, 3.028, 5.21], [7.728, 8.774, 11.058], [3.531, 5.275, 6.604], [5.288, 3.617, 9.917], [3.449, 2.544, 11.336], [7.236, 1.981, 5.458], [2.794, 10.474, 6.122], [9.833, 9.723, 5.87], [7.792, 6.409, 5.02], [1.572, 1.85, 14.999], [9.197, 0.563, 12.148], [3.943, 6.858, 6.23], [9.771, 0.955, 9.764], [7.516, 4.09, 8.643], [1.584, 2.844, 16.481], [2.828, 7.73, 5.417], [3.059, 2.506, 7.245], [2.815, 0.906, 7.475], [6.872, 1.604, 9.579], [3.167, 0.179, 17.817], [4.852, 2.595, 16.4], [10.466, 5.249, 15.306], [8.578, -0.019, 16.06], [1.514, 5.5, 21.66], [3.11, 5.402, 18.232], [10.028, 4.047, 16.894], [1.432, 1.263, 17.952], [3.264, 8.164, 20.555], [8.512, 5.5, 21.66], [6.711, 0.06, 17.831], [0.784, 8.884, 12.429], [8.514, 6.753, 20.076], [10.194, 0.16, 18.088], [10.263, 8.164, 20.558], [8.248, 4.741, 17.711], [8.511, 4.029, 20.272], [6.76, 2.913, 20.562], [1.512, 9.279, 20.272], [10.261, 4.352, 22.087], [8.514, 0.248, 21.666], [8.511, 1.502, 20.084], [6.702, 2.665, 14.752], [1.513, 0.247, 21.666], [6.767, 9.601, 22.087], [3.263, 4.35, 22.089], [3.401, 4.002, 16.828], [5.221, 5.132, 16.71], [8.515, 9.281, 20.268], [6.725, 7.46, 18.425], [8.562, 6.7, 17.988], [8.507, 7.793, 16.218], [6.758, 1.545, 22.038], [7.662, 5.1, 15.279], [3.261, 6.793, 22.027], [1.663, 6.922, 17.955], [6.762, 6.796, 22.03], [5.011, 5.5, 21.658], [6.84, 3.784, 16.438], [5.009, 4.027, 20.27], [10.261, 9.599, 22.09], [10.264, 1.543, 22.038], [3.354, 9.105, 16.363], [10.614, 8.069, 14.747], [5.167, 1.45, 14.482], [3.26, 1.54, 22.04], [10.108, 9.18, 16.517], [6.76, 4.355, 22.084], [4.971, 1.231, 17.933], [4.904, 0.117, 16.008], [6.712, 2.603, 18.327], [3.26, 2.91, 20.564], [1.512, 6.752, 20.074], [5.013, 6.753, 20.074], [3.265, 9.598, 22.085], [2.897, 4.571, 14.978], [10.265, 6.794, 22.032], [1.484, 8.762, 17.039], [3.432, 8.099, 18.496], [1.512, 1.5, 20.082], [3.255, 2.627, 18.449], [6.553, -0.002, 14.087], [10.261, 2.912, 20.563], [4.848, 6.775, 17.874], [5.01, 1.501, 20.082], [6.765, 8.164, 20.555], [3.028, 6.984, 16.351], [5.015, 0.248, 21.665], [5.017, 9.28, 20.271], [10.34, 2.693, 18.453], [8.425, 1.187, 17.919], [1.513, 4.027, 20.272], [2.676, 9.049, 14.461], [5.229, 8.065, 16.246], [9.777, 9.216, 11.259], [1.226, 4.863, 13.851], [2.17, 6.763, 13.35], [6.831, 6.601, 13.378], [10.096, 8.024, 18.369], [8.896, 6.393, 14.48], [4.232, 6.324, 14.679], [6.712, 9.514, 15.914], [8.674, 1.562, 14.339], [11.483, 0.557, 15.835], [10.97, 2.659, 14.143], [10.601, 5.619, 17.955], [6.769, 0.459, 11.361], [8.659, 2.568, 16.417], [3.084, 1.692, 14.434], [3.01, 6.366, 11.505]]}, "run_times": ["melt and quench of 2 cells with the learned potential PET-MAD, 64 runs (162 atoms): 2,606 to 8,072 s each on 4 vCPUs (AMD EPYC, Intel Xeon).", "r²SCAN relaxation, 128 runs (162 atoms): 84 to 991 s each on 16 vCPUs (AMD EPYC, Intel Xeon).", "HSE06 single point, 4 runs (162 atoms): 425 to 813 s each on 16 vCPUs (AMD EPYC, Intel Xeon)."]}